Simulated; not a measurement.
{"formula": "SrCaNi4", "space_group": "F-43m", "property": "magnetic ordering temperature, exchange couplings and magnons", "method": {"name": "r²SCAN linear response, with a classical Monte Carlo", "program": "The DFT code and UppASD 6.0.2"}, "notes": ["The spins are turned slightly, with all the electrons free to relax, and the energy is mapped on E = −Σ J e·e over pairs of unit vectors, so a positive J favours parallel spins.", "The Curie–Weiss temperature is much rougher than an ordering temperature, and can have the wrong sign where couplings compete.", "A coupling's neighbours are the number of such pairs that an atom of its first site has, on average."], "caution": "Some of these results are doubtful; see the notes after them.", "values": {"curie_temperature_K": 63, "mean_field_temperature_K": 71, "curie_weiss_temperature_K": 71, "model_keeps_the_order": true, "magnon_bandwidth_meV": 278, "mean_spins_with_what_they_induce_μB": {"Ni": 0.17}, "chief_couplings": [{"pair": "Ni–Ni", "distance_Å": 2.54, "neighbours": 3, "J_meV": 1.42}, {"pair": "Ni–Ni", "distance_Å": 2.58, "neighbours": 3, "J_meV": 1.57}, {"pair": "Ni–Ni", "distance_Å": 4.43, "neighbours": 12, "J_meV": 0.4}, {"pair": "Ni–Ni", "distance_Å": 5.12, "neighbours": 6, "J_meV": -0.15}, {"pair": "Ni–Ni", "distance_Å": 5.12, "neighbours": 6, "J_meV": 0.06}, {"pair": "Ni–Ni", "distance_Å": 6.76, "neighbours": 12, "J_meV": 0.15}, {"pair": "Ni–Ni", "distance_Å": 6.78, "neighbours": 12, "J_meV": 0.11}, {"pair": "Ni–Ni", "distance_Å": 8.86, "neighbours": 6, "J_meV": 0.12}, {"pair": "Ni–Ni", "distance_Å": 8.86, "neighbours": 18, "J_meV": 0.04}]}, "structure": {"cell": {"a": 7.238}, "sites": [["Sr", "4a", 0, 0, 0], ["Ca", "4c", 0.25, 0.25, 0.25], ["Ni", "16e", 0.6242, 0.6242, 0.6242]], "relaxed_in": "r²SCAN", "starting_structure": "a calculated one from the Alexandria database"}, "ground_state": {"method": "r²SCAN", "program": "dft", "energy_above_hull_meV_per_atom": 90, "magnetic_order": "ferromagnetic", "kind_of_order_is_decided_in_this_method": false}, "notes_on_the_results": {"notes": ["No d or f shell in it has a moment of over 0.25 μB, so the model takes the atoms with the largest moments for its spins. Such moments needn't act as rigid spins, so its temperatures may be far off.", "In this calculation it is a metal.", "All of one atom's couplings add up to: Ni +18.2 meV. The model fades them out between 12 and 24 Å, and each sum is of the faded ones, though the chief couplings are given whole.", "In the model this order is stable against every small turn, so no spiral, canting or other order lies lower.", "Moments this small change their size as they turn, which the model leaves out, so the temperatures may be wrong by a factor of two or more.", "The magnons are from linear spin-wave theory without anisotropy, and the stiffness D of ħω = Dq² is 674 meV Å². That is an exchange stiffness A of 1.9 pJ/m. But the long waves depend too much on distant couplings for that to be given as a value. The higher magnons would be broadened by the electrons' spin flips. The model holds these small moments at a fixed size, so its magnons may be far off.", "The response is on a k-mesh of 1,024 points, with a smearing of 0.1 eV.", "A metal's distant couplings converge slowly. In our test on 142 metals of up to 16 atoms, by the force theorem, a k-mesh 1.5 times as fine, with the couplings faded out by 36 Å, changed the mean-field temperature by a median 1%. It changed those stiffnesses and magnon speeds that we would give as values by a median 3%, and one in ten by over 14%, and it reversed the order's stability against small turns in 9 of the metals.", "The remaining notes are on the crystal's structure and ground state.", "The magnetic order is undecided, since the lowest states are too close to rank with confidence. DFT often gives a metal weak moments that the real one lacks, so this one's may not be real."]}, "run_times": {"this_property": ["r²SCAN single point (6 atoms, 6×6×6 k-mesh, spin-polarised, light settings): 8 s on 4 vCPUs (Intel Xeon).", "r²SCAN single point with exchange couplings (6 atoms, 1,024 k-points, spin-polarised): 11 min on 8 vCPUs (Intel Xeon).", "UppASD, classical Heisenberg Monte Carlo temperature scan with the model's ground state and spin waves (4 spins and 4,888 couplings per cell, supercells of some thousands of spins): 6.3 min on 4 vCPUs (AMD EPYC).", "Together these used 1.8 vCPU-hours."]}}